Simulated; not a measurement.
{"what": "the Al 2p, Ti 2p and O 1s XPS lines at a defect", "defect": "Al in place of N", "place": "2.1 Å from the electrode's outer plane at interface 1", "stack": "amorphous Al₂O₃ between TiN(001) electrodes with 5.2 more O per nm²", "series": ["XPS lines: The electrode's outermost N site at interface 1, in a stack of amorphous Al₂O₃ between TiN(001) electrodes with 5.2 more O per nm², by what takes it"], "model": "The clean cell has 312 atoms and an area of 116 Å², with sides of 10.8 and 10.8 Å. It repeats the electrode and the oxide with no vacuum, so it's a shorted capacitor with two interfaces, whose outer planes of metal are 18.9 Å apart. The electrode is 5 atomic planes of rock-salt TiN(001). It has r²SCAN's lattice. The oxide has 6 O atoms beyond its formula for each interface. So thin a glass lies partly in layers along the electrodes. The learned potential PET-MAD melted the oxide and cooled it over 19 ps to its bulk's density, with springs that kept the electrode whole and the layers from mixing. r²SCAN took the lowest of 3 such stacks, tried 14 local disturbances on it (none of the last round lowered it by over 0.06 eV), and relaxed its atoms and period. It is one model, and a real interface has many structures. A barrier comes from a straight line through the oxide's inner potentials, extended towards the metal, though in a glass they can bend. ", "method": "XPS binding energies by ΔSCF in VASP 6.6.1, with plane waves to 420 eV and PAW potentials, in the meta-GGA r²SCAN, the meta-GGA LAK and the GGA PBEsol, each self-consistent. A binding energy is the total energy with one core electron taken from one atom, less the ground state's, with the atoms held. The valence electrons relax about the hole. The hole is spherical and has no spin, and the other core electrons are frozen, so there are no multiplets, spin–orbit splittings, satellites or widths. The structures were relaxed beforehand in our DFT code's r²SCAN. The runs have the one k-point (¼, ¼, 0), 0.2 eV of Gaussian smearing and no spin. The electron goes to the Fermi level, so the cell stays neutral. The hole's periodic images are removed by this study's own model of a Gaussian charge between grounded plates, with the oxide's calculated optical permittivity. The metal's electrons screen the hole, partly on its own atom, whose gain is counted in the bands within about 1 eV of the Fermi level. Holes are made only in the metal and within about 5.5 Å of it, since in so small a cell a further one and its images can pull the oxide's conduction band down to the Fermi level. The defect has the lowest form that a search found near its site, from starts that were built by rule or proposed by learned potentials. It's named as it was built, and its bonds show what it became. Only a few of the added and near atoms have a hole. Most near ones were picked for a bond to an added atom or for the largest change of their potential in our DFT code, so they aren't typical. The Fermi level sets its charge. Its own images are removed by that model too, with the static permittivity and a charge that is fitted to the far atoms' levels. The PAW files are Al_GW, N, O and Ti_sv. Where mixing didn't settle, a run went on by direct minimisation, and any error from FEXCP is that first try's.", "known_errors": "Against measurements, this study's HSE06 values (r²SCAN's at metals) were off on average by 0.32 eV (28.4%) in 55 shifts of atoms at interfaces or defects (with the right sign in 50 of the 51 of 0.3 eV or more), 0.33 eV (12.1%) in 16 shifts between layers (with the right sign in 16 of the 16 of 0.3 eV or more) and 0.42 eV (42% of a typical shift of 1 eV) in 38 lines counted from another element's or from a metal's Fermi level. Our marks are 25% with nine right signs in ten for each of the first two groups, and 0.5 eV for the third. By those, the first misses. Without GeO₂'s values, whose miss led us to change Ge's PAW file, the first group was 0.29 eV (26.6%) off, and the first misses. 49 more measured values have no calculated one. A measured peak's assignment to a bonding is itself often inferred, and some were measured on another shell, as Ga's and Ge's 3d. Of the shifts in the first two groups, O's 12 were 0.50 eV (32.1%) off. As a test of the frozen core, HSE06's shifts between gas molecules were set against all-electron ΔSCF in PySCF: Al 2p was, on average over 2 shifts, 0.15 eV (12%) off; Ti 2p was, in one shift, 0.29 eV (7%) too large; O 1s was, on average over 15 shifts, 0.02 eV (1%) off. The oxide's binding energies include this model's interface dipole, and are probably too high: against 18 measurements, such stacks' barriers for electrons in our DFT code's HSE06 were 0.8 eV off on average (25%) with oxidised interfaces and 1.3 eV (42%) with stoichiometric ones, mostly too low. In r²SCAN, in two stacks on Ru, a 4 × 4 mesh of k-points lowered the metal's line by 0.12 to 0.13 eV, which can be most of a metal atom's shift, and six of the oxide's by up to 0.06 eV (6% of a shift of 1 eV). In four stacks, twice the area moved eight of the oxide's lines by −0.07 to +0.12 eV. It raised most those whose hole draws part of an electron into the oxide, as happens where the barrier is low. ", "notes": ["With the defect, O198 lies 2.1 Å from its own site in the clean stack; Al313 lies 2.3 Å from the site of N121, on which it was put; O149 has moved onto the site of N121; 16 bonds beyond the defect's own atoms have formed or broken, so the changes include a rearrangement of the stack."], "conventions": "A shift is positive where the binding energy is higher, and counts from a layer's mean line in the clean stack: Al 2p and O 1s from that of the amorphous Al₂O₃ and Ti 2p from that of the electrode. A mean line is that of the layer's regular inner atoms, with their mean initial state and the mean screening of up to three of them. In the oxide they are those 3 to 5.5 Å from the metal, which screens them more than it would a thick film, and so unevenly that this zero is uncertain by a few tenths of an eV. A shift's initial-state part is that of the core's Kohn–Sham level in the ground state, and its final-state part is the rest, which comes from how the hole is screened. Each binding energy is calculated as a difference from the same line in a gas, and put on an absolute scale by the measured Al 2p at 79.33 eV in Al(C₅H₇O₂)₃ (as given in Schaaf, Lawrence Berkeley Laboratory preprint LBL-4176, 1975, on an old scale that is probably about 0.2 eV low), Ti 2p₃/₂ at 465.4 eV in TiCl₄ (as given in Kahk, Faraday Discuss., 236, 364, 2022) and O 1s at 539.9 eV in H₂O (as given in Huang, J. Chem. Theory Comput., 20, 7990, 2024). A shift uses no measured value. Bader charges are our DFT code's, in r²SCAN, without the hole. Atoms keep their numbers in the clean stack. A depth counts from the plane that divides two layers, which an interface's own atoms can lie on either side of. Added atoms follow the last. A change is an atom's binding energy with the defect, less its own in the clean stack. Places in Å count from the defect's centre, with z across the layers.", "mean_lines_of_the_clean_stack": [{"line": "Ti 2p", "layer": "electrode", "inner_atoms": 13, "of_which_a_hole_counts_in_the_mean": 1, "shift_eV": "the zero", "Ti 2p₃/₂ binding energy from the Fermi level, eV": {"r²SCAN": 455.04, "LAK": 454.91, "PBEsol": 455.49}, "standard_deviation_of_their_initial_state_shifts_in_PBEsol_eV": 0.03}, {"line": "Al 2p", "layer": "amorphous Al₂O₃", "inner_atoms": 20, "of_which_a_hole_counts_in_the_mean": 3, "shift_eV": "the zero", "Al 2p binding energy from the Fermi level, eV": {"r²SCAN": 74.41, "LAK": 74.45, "PBEsol": 74.41}, "standard_deviation_of_their_initial_state_shifts_in_PBEsol_eV": 0.33, "part of the line that is screening by the other layers, in the continuum model, eV": -0.52}, {"line": "O 1s", "layer": "amorphous Al₂O₃", "inner_atoms": 29, "of_which_a_hole_counts_in_the_mean": 3, "shift_eV": "the zero", "O 1s binding energy from the Fermi level, eV": {"r²SCAN": 530.75, "LAK": 530.79, "PBEsol": 530.82}, "standard_deviation_of_their_initial_state_shifts_in_PBEsol_eV": 0.58, "part of the line that is screening by the other layers, in the continuum model, eV": -0.48}], "the_same_atoms_in_the_clean_stack": [{"atom": "Ti129", "place": "in the electrode's outer plane at interface 1", "bonds_angstrom": {"O304": 1.914, "N111": 2.078, "N127": 2.101, "N121": 2.13, "N122": 2.144, "N99": 2.213}, "bader_charge": 2.05, "Ti 2p shift, eV": {"r²SCAN": 0.94, "LAK": 0.99, "PBEsol": 0.79}, "parts_of_PBEsol's_shift_eV": {"initial_state": 0.62, "final_state": 0.17}, "Ti 2p₃/₂ binding energy from the Fermi level, eV": {"r²SCAN": 455.98, "LAK": 455.91, "PBEsol": 456.28}}, {"atom": "O198", "place": "3.9 Å into the amorphous Al₂O₃ from the electrode's outer plane at interface 1", "bonds_angstrom": {"Al212": 1.795, "Al165": 1.795, "Al294": 1.805}, "bond_angles_degrees": [97, 102, 132], "bader_charge": -1.7, "O 1s shift, eV": {"r²SCAN": -1.18, "LAK": -1.23, "PBEsol": -1.09}, "parts_of_PBEsol's_shift_eV": {"initial_state": -1.05, "final_state": -0.04}, "O 1s binding energy from the Fermi level, eV": {"r²SCAN": 529.57, "LAK": 529.55, "PBEsol": 529.73}, "its_gain_of_electrons_with_the_hole_in_r²SCAN": 0.0}], "with_the_defect": [{"place": "2.1 Å into the amorphous Al₂O₃ from the electrode's outer plane at interface 1", "new_bonds_angstrom": {"Ti101–O149": 2.25, "Ti124–O149": 2.33, "Ti125–O149": 2.23, "N127–Al165": 2.01, "Ti128–O198": 2.2, "Ti129–O149": 2.22, "O149–Al313": 2.11, "Al165–O301": 1.88, "O198–Al313": 1.93, "O233–Al313": 1.9, "O255–Al313": 1.89, "Al257–O310": 2.11, "Al280–O297": 2.18, "O290–Al313": 1.96, "O304–Al313": 1.93}, "broken_bonds_angstrom": {"Al139–O305": 2.64, "O149–Al165": 3.38, "O149–Al294": 4.35, "Al165–O290": 3.45, "Al169–O255": 2.48, "O198–Al212": 3.47, "Al235–O278": 2.6}, "atoms_with_a_hole": [{"atom": "Al313", "which": "added", "place": "2.1 Å into the amorphous Al₂O₃ from the electrode's outer plane at interface 1", "bonds_angstrom": {"O255": 1.891, "O233": 1.901, "O304": 1.928, "O198": 1.929, "O290": 1.955, "O149": 2.112}, "bader_charge": 2.59, "parts_of_PBEsol's_shift_eV": {"initial_state": 1.29, "final_state": -0.33}, "its_gain_of_electrons_with_the_hole_in_r²SCAN": 0.02}, {"atom": "Ti129", "which": "3.2 Å from the defect's centre", "place": "in the electrode's outer plane at interface 1", "bonds_angstrom": {"N111": 1.975, "N99": 1.987, "N122": 2.048, "O304": 2.146, "N127": 2.168, "O149": 2.222}, "bader_charge": 1.95, "Ti 2p shift, eV": {"r²SCAN": 0.41, "LAK": 0.42, "PBEsol": 0.33}, "parts_of_PBEsol's_shift_eV": {"final_state": -0.01}, "Ti 2p₃/₂ binding energy from the Fermi level, eV": {"r²SCAN": 455.44, "LAK": 455.33, "PBEsol": 455.81}, "change_eV": {"LAK": -0.57, "PBEsol": -0.46}, "parts_of_PBEsol's_change_eV": {"final_state": -0.18}}, {"atom": "O198", "which": "bonded to the added Al", "place": "2.1 Å into the amorphous Al₂O₃ from the electrode's outer plane at interface 1", "bonds_angstrom": {"Al294": 1.871, "Al165": 1.919, "Al313": 1.929, "Ti128": 2.197}, "bader_charge": -1.68, "parts_of_PBEsol's_shift_eV": {"initial_state": 1.58, "final_state": -0.46}, "its_gain_of_electrons_with_the_hole_in_r²SCAN": 0.0, "parts_of_PBEsol's_change_eV": {"final_state": -0.42}}], "near_atoms_angstrom": {"Al313": [0.0, 0.0, 0.0], "O255": [-0.18, 1.87, -0.17], "O233": [1.84, 0.43, -0.24], "O304": [-1.87, -0.45, -0.18], "O198": [0.29, -1.9, -0.09], "O290": [-0.14, 0.07, 1.95], "O149": [0.01, -0.05, -2.11], "Al224": [2.01, 1.87], "Al165": [-1.59, -2.27, -0.13], "Al212": [0.36, 1.47], "Al175": [1.72, 2.48, -0.05], "O150": [1.57, 1.97, 1.72], "Ti125": [-0.43, 2.13, -2.23], "Ti129": [-2.17, -0.42, -2.3], "Ti124": [2.31, 0.33, -2.2], "Ti128": [-2.24, -2.24], "Al294": [1.63, -2.61, 1.01]}, "PBEsol's initial-state changes of the near atoms' lines, with no hole, eV": {"O233 1s": 0.6, "Al175 2p": 0.05, "O150 1s": 0.3, "Ti124 2p": -0.01, "Ti128 2p": -0.02}}], "agreement_of_the_functionals_on_the_changes": {"margin": 0.1, "all methods": {"on_each_atom's_sign": {"agree": 2, "disagree": 0}, "on_each_pair's_order": {"agree": 1, "disagree": 0}}, "LAK against r²SCAN": {"on_each_atom's_sign": {"agree": 2, "disagree": 0}, "on_each_pair's_order": {"agree": 1, "disagree": 0}, "mean_difference": 0.025, "mean_absolute_difference_as_percent_of_the_mean_size": 4.4, "mean_absolute_difference_in_changes_between_atoms_as_percent_of_their_mean_size": 4.4}, "PBEsol against r²SCAN": {"on_each_atom's_sign": {"agree": 2, "disagree": 0}, "on_each_pair's_order": {"agree": 1, "disagree": 0}, "mean_difference": -0.06, "mean_absolute_difference_as_percent_of_the_mean_size": 8.9, "mean_absolute_difference_in_changes_between_atoms_as_percent_of_their_mean_size": 8.9}}, "median minutes for one hole on 32 CPUs, with each functional starting from the last one's orbitals": {"PBEsol": 10.3, "r²SCAN": 8.2, "LAK": 5.3}, "run_times": ["single points of the ground state in VASP, in PBEsol, then r²SCAN, then LAK, 2 runs (312 atoms): 1,322 to 1,783 s each on 32 vCPUs (AMD EPYC).", "single points with a core hole in VASP, in PBEsol, then r²SCAN, then LAK, 12 runs (312 atoms): 826 to 1,855 s each on 32 vCPUs (AMD EPYC, Intel Xeon)."]}